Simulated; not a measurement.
{"formula": "SrCrO4", "space_group": "P2_1/c", "property": "relaxed structure and ground state", "method": {"name": "SCAN", "program": "VASP 6.6.1", "in_general": "The crystal is relaxed with density functional theory in VASP, a plane-wave PAW code, using SCAN, a meta-GGA functional, with spin. DFT starts from a learned potential's guess (PET-MAD or PET-OMat) where that lies near the starting structure, and from the starting structure too where the guess goes far. A few collinear magnetic orders are tried wherever a moment survives, and the relaxation keeps the starting symmetry unless such an order lowers it. All this is at 0 K, for perfectly ordered crystals, without zero-point energy, spin–orbit coupling, a Hubbard U or long-range dispersion forces. VASP gives the energies, forces and stresses, and our own optimiser moves the atoms and the cell, with the stress corrected for the finite cutoff."}, "structure": {"cell": {"a": 6.702, "b": 7.355, "c": 8.553, "beta": 126.59}, "sites": [["Sr", "4e", 0.1699, 0.1574, 0.2721], ["Cr", "4e", 0.3122, 0.6651, 0.1973], ["O", "4e", 0.1192, 0.6614, 0.6195], ["O", "4e", 0.1998, 0.5035, 0.2564], ["O", "4e", 0.3311, 0.6023, 0.0236], ["O", "4e", 0.4059, 0.22, 0.1205]], "relaxed_in": "SCAN", "starting_structure": "a measured one from the Crystallography Open Database", "before_relaxation": {"space_group": "P2_1/c", "cell": {"a": 6.741, "b": 7.375, "c": 8.591, "beta": 126.77}, "sites": [["Sr", "4e", 0.1699, 0.159, 0.2719], ["Cr", "4e", 0.3108, 0.6649, 0.1977], ["O", "4e", 0.1177, 0.6627, 0.6201], ["O", "4e", 0.2022, 0.5055, 0.2584], ["O", "4e", 0.3275, 0.6012, 0.0256], ["O", "4e", 0.4105, 0.2179, 0.1224]]}}, "values": {"volume_Å3_per_atom": 14.1, "density_g_per_cm3": 4.0, "formation_energy_eV_per_atom": -2.572, "band_gap_eV": 3.13, "least_direct_gap_eV": 3.16, "magnetic_order": "none"}, "measured": ["Measured at an unlisted temperature: a = 6.741 Å, b = 7.375 Å, c = 8.591 Å and β = 126.77° (Effenberger and Pertlik, Zeitschrift für Kristallographie, 1986; COD 9014695). The relaxed volume is 1.1% smaller. In the measured cell, the relaxed fractional coordinates put every atom within 0.04 Å of its measured place."], "notes_on_the_results": {"notes": ["Relaxed SrCrO₄: space group P2_1/c, 24 atoms in the primitive cell, 14.10 Å³ per atom, 4.00 g/cm³", "Neighbours: Sr has 9 O at 2.56 to 2.92 Å [1 more O at 3.27 Å]. Cr has 4 O (2 at 1.63, 1 at 1.64 and 1 at 1.65 Å) [CrO₄ tetrahedron, angles 105 to 112°]. O1 has 1 Cr at 1.65 Å and 3 Sr (1 at 2.61, 1 at 2.69 and 1 at 2.92 Å). O2 has 1 Cr at 1.64 Å and 2 Sr at 2.56 and 2.60 Å. O3 has 1 Cr at 1.63 Å and 2 Sr at 2.58 and 2.73 Å. O4 has 1 Cr at 1.63 Å and 2 Sr at 2.56 and 2.62 Å. The shortest Sr–Cr distance is 3.32 Å.", "Formation energy: −2.572 eV per atom, from fcc Sr (space group Fm-3m, ferromagnetic in SCAN, unlike the real metal), antiferromagnetic bcc Cr (space group Im-3m) and O₂ molecules.", "Magnetism: no moments survive from a start with parallel spins.", "Band gap (SCAN): 3.13 eV, indirect, from the zone-boundary point k = (0.5, 0, 0) to a point near k = (0.14, 0.13, 0.19). The least direct gap is 3.16 eV, at a point near k = (0.5, 0.09, 0). Here k is in the reciprocal axes of the conventional cell."]}, "run_times": {"this_calculation": ["The learned potential PET-OMat, first guess at the structure, which DFT may not use (24 atoms): 11 s on 4 vCPUs (AMD EPYC).", "VASP, SCAN single point (24 atoms, 16 k-points, spin-polarised, light settings): 21 min on 4 vCPUs (AMD EPYC).", "VASP, SCAN single point (24 atoms, 60 k-points): 14 min on 16 vCPUs (Intel Xeon).", "The learned potential PET-OMat, finite-difference Hessian to precondition DFT's relaxation (24 atoms): 12 s on 4 vCPUs (AMD EPYC).", "VASP, SCAN relaxation (24 atoms, 16 k-points, 5 steps): 21 min on 16 vCPUs (Intel Xeon).", "VASP, SCAN single point with band energies (24 atoms, 36 k-points, bands at 151 k-points): 39 min on 16 vCPUs (Intel Xeon).", "Together these used 21 vCPU-hours."]}}